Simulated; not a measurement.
{"formula": "CdSiP2", "space_group": "I-42d", "property": "doping limits", "method": {"name": "r²SCAN supercells of the charged native defects, at one k-point, corrected for their size, and set against HSE06's band edges, with the energies of some that come near setting a limit from a larger supercell of 96 atoms", "program": "VASP 6.6.1, with our DFT code for the band edges and the permittivity, and pydefect 0.10.1 for the correction", "known_error": "Where two crystals' limits differed by 0.75 eV or more, the one with the lower value had reached the higher measured carrier density in 26 of 26 p-type pairs, mostly against three oxides, and 36 of 47 n-type ones, and in wide gaps the limits can be too hopeful by 0.7 eV or more."}, "notes": ["The limits are from vacancies of Cd, Si and P; interstitial Cd, Si and P; the antisites P on Cd, P on Si, Cd on P, Si on Cd, Cd on Si and Si on P. Net charges are in brackets, with any spin. With its electrons paired, each is taken at its usual charges, or, if it has none, at growing charges of both signs, up to one that is too great for it, and beyond 4 only as far as its ions' full charges lead. Unpaired electrons are tried where one of those states has a level for them. A listed state needn't be the defect's stable one anywhere in the gap, and at a high charge may include carriers that the host traps beside it. The supercell has 48 atoms, and its images lie 10.4 Å apart. There, at one mean-value k-point, away from Γ, VASP relaxed 78 defect structures with PBEsol, and then, with r²SCAN, each defect's best at each charge that it held. A relaxation stops, often at its first step in the second functional, once it is predicted to gain under 4 meV more in the first or 8 meV in the second, and that gain is counted. One that runs out of steps may have up to 50 meV left. The size correction (after Kumagai and Oba) uses a static permittivity of 11.8 to 12.3 by axis.", "A limit is the Fermi level at which the first of these native defects costs nothing, and says nothing of whether a dopant dissolves or is shallow.", "The remaining notes are on the crystal's structure and ground state.", "The gap in r²SCAN is typically 20 to 30% too narrow, by our tests."], "structure": {"cell": {"a": 5.694, "c": 10.482}, "sites": [["Cd", "4a", 0, 0, 0], ["Si", "4b", 0, 0, 0.5], ["P", "8d", 0.2962, 0.25, 0.125]], "relaxed_in": "r²SCAN", "starting_structure": "a calculated one from the Open Quantum Materials Database"}, "values": {"host_band_gap_eV": 2.01, "p_type_limit_above_valence_band_eV": -0.07, "n_type_limit_below_conduction_band_eV": -0.09, "growth_for_these_limits": "the best for each doping"}, "ground_state": {"method": "r²SCAN", "program": "our DFT code", "energy_above_hull_meV_per_atom": 0, "magnetic_order": "none"}, "notes_on_the_results": {"notes": ["Aligned by the mean electrostatic potential, HSE06's valence-band top lies 0.30 eV below r²SCAN's, and its conduction-band bottom 0.10 eV above r²SCAN's, whose gap is 1.61 eV with the supercell's settings. The chemical potentials are bounded by the crystal's competing phases, calculated in our DFT code with r²SCAN at 0 K. Any lower form of its own formula is ignored.", "With r²SCAN, VASP also relaxed the defects that come within 0.2 eV of setting a limit in a larger supercell, of 96 atoms whose images lie 13.2 Å apart, and corrected them likewise. That changed their energies by +0.01 eV for P on Si (+), −0.06 eV for Si on Cd (2+), −0.02 eV for the Cd vacancy (2−), +0.02 eV for Cd on Si (2−) and −0.03 eV for Si on P (−). The results include those changes, while the structures and the other defects' energies are the first cell's. The first cell alone gave a p-type limit of −0.09 eV and an n-type limit of −0.09 eV. In our tests, doubling the cell once more moved such defects' pinning levels by 0.03 eV on average, either way, and by 0.16 at most.", "p-type limit: −0.07 eV, counted from the valence-band top into the gap, and so inside the band. Only with the Fermi level there would P on Si (+) and Si on Cd (2+) cost nothing. By HSE06's edges that is too near the edge to tell whether p-type doping is hindered. This is in the growth that favours p-type doping most, with chemical potentials, counted from the elements at 0 K, of −0.04 eV for Cd, −0.49 eV for Si and −0.31 eV for P, in equilibrium with solid Cd₃P₂ from the Materials Project.", "In that growth, with the Fermi level at the valence-band top, the formation energies, in the order in which the donors would pin it, are 0.07 eV for P on Si (+), 0.13 eV for Si on Cd (2+), 0.93 eV for Cd on P (3+), 0.80 eV for interstitial Cd (2+), 1.35 eV for the P vacancy (3+), 0.95 eV for Cd on P (2+, spin 1/2), 2.09 eV for interstitial Si (4+), 1.62 eV for P on Cd (3+), 2.14 eV for interstitial Si (3+, spin 1/2), 1.57 eV for P on Cd (2+, spin 1/2), 2.37 eV for interstitial P (3+), 1.60 eV for the P vacancy (2+, spin 1/2), 3.21 eV for interstitial P (4+, spin 1/2), 2.06 eV for interstitial P (2+, spin 1/2), 1.24 eV for Si on Cd (+, spin 1/2), 1.26 eV for Cd on P (+), 1.75 eV for the P vacancy (+), 1.88 eV for P on Cd (+), 2.26 eV for interstitial P (+) and 2.39 eV for interstitial Cd (+, spin 1/2). Where a defect costs more at a greater charge, by these energies it never takes that charge with the Fermi level in the gap. P on Si (+) has 4 P at 2.21 Å, where Si had 4 P at 2.26 Å.", "n-type limit: −0.09 eV, counted from the conduction-band bottom into the gap, and so inside the band. Only with the Fermi level there would the Cd vacancy (2−) and Cd on Si (2−) cost nothing. By HSE06's edges that is too near the edge to tell whether n-type doping is hindered. This is in the growth that favours n-type doping most, with chemical potentials, counted from the elements at 0 K, of −0.16 eV for Cd, 0.00 eV for Si and −0.50 eV for P, in equilibrium with elemental Si.", "In that growth, with the Fermi level at the conduction-band bottom, the formation energies, in the order in which the acceptors would pin it, are 0.18 eV for the Cd vacancy (2−), 0.18 eV for Cd on Si (2−), 0.21 eV for Si on P (−), 1.88 eV for the Si vacancy (4−), 2.05 eV for the Si vacancy (3−, spin 1/2), 2.22 eV for the P vacancy (3−), 3.14 eV for the P vacancy (4−, spin 1/2), 1.61 eV for the P vacancy (2−, spin 1/2), 3.52 eV for Cd on P (3−), 2.56 eV for Cd on P (2−, spin 1/2), 1.44 eV for the P vacancy (−), 4.46 eV for interstitial P (3−), 1.51 eV for Cd on Si (−, spin 1/2), 1.77 eV for the Cd vacancy (−, spin 1/2), 2.20 eV for Cd on P (−) and 2.62 eV for interstitial P (−). Where a defect costs more at a greater charge, by these energies it never takes that charge with the Fermi level in the gap. Around the Cd vacancy (2−), its 4 nearest P (at first 2.57 Å away) move about 0.2 Å inwards.", "Cd on P (5+) and Cd on P (4+) are left out, since each doesn't hold that charge here, and takes electrons from the valence band or from distant atoms. Interstitial P (2−) is left out, since it doesn't hold that charge here, and gives electrons to the conduction band or to distant atoms. Whether a defect holds a charge was tested only in PBEsol or r²SCAN, so a state that is left out might be held with the Fermi level between r²SCAN's band edge and HSE06's. Both limits lie beyond r²SCAN's own band edges, so such a state could pin the Fermi level sooner. A hole or an electron in a wide orbital that is made of a band's own states is taken to move with that band's edge from r²SCAN to HSE06. The formation energies above include that change, which is 0.30 eV for interstitial P (4+, spin 1/2), 0.10 eV for interstitial Cd (+, spin 1/2), 0.10 eV for the P vacancy (4−, spin 1/2), 0.30 eV for the Cd vacancy (−, spin 1/2), 0.20 eV for Cd on P (3−) and 0.30 eV for Cd on Si (−, spin 1/2)."]}, "run_times": {"this_property": ["Our DFT code, r²SCAN single point (8 atoms, 75 k-points): 7 s on 4 vCPUs (AMD EPYC).", "Our DFT code, HSE06 single point with band energies (8 atoms, 75 k-points, bands at 3 k-points): 36 s on 16 vCPUs (AMD EPYC).", "Our DFT code, r²SCAN single point with band energies (8 atoms, 5×5×5 k-mesh, bands at 4 k-points): 8 s on 4 vCPUs (AMD EPYC).", "Our DFT code, r²SCAN DFPT Γ-point phonons, permittivity and Born charges with their ground state (8 atoms, 5×5×5 k-mesh, further k-points of its own for the field's response): 20 s on 16 vCPUs (AMD EPYC).", "pydefect, finite-size charge corrections, 121 runs: 2 to 4 s each on 4 vCPUs, summing to 4.5 min.", "Its runs, timed or not, include those on the perfect crystal, and any on an element, but not those behind its hull of competing phases."]}}